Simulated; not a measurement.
{"formula": "CsLi2UBr6", "space_group": "C2/c", "property": "electric field gradients and quadrupole couplings", "method": {"name": "r²SCAN+U (U = 1 eV on uranium)", "program": "dft", "known_error": "In our tests on 74 crystals, none a known magnet or with a U, 83 quadrupole couplings lay typically 10% from the measured ones, but small ones can be far off, and in four salts with nearly degenerate d orbitals Fe's Mössbauer splittings were mostly 1.6 to 3 times too large."}, "notes": ["The gradients are for atoms at rest. Vzz is the tensor's principal value of largest size. A coupling is the size of eQVzz/h, for the isotope's tabulated quadrupole moment Q (Stone, IAEA, INDC(NDS)-0833, 2021). A site's number counts its element's sites in the structure's order.", "Spin–orbit coupling is left out, which can move the gradients at and beside U. In our tests it moved some heavy elements' by next to nothing, and Bi's in Bi₂Se₃ by over half.", "The gradients are those of the magnetic state, whose order, uneven filling of the orbitals or slight distortion can give a site a gradient or an asymmetry that the structure's symmetry forbids. Where it makes a site's atoms differ, the largest is given. An NQR line leaves out the hyperfine field of that order, which would split it.", "The remaining notes are on the crystal's structure and ground state.", "The ground state's moments on uranium are the spins alone, without the orbital moments that spin–orbit coupling brings. The real moments on uranium, and their order, may be quite different, or they may vanish.", "In our tests on UO₂, CeO₂ and CeF₃, the gap in r²SCAN+U was about 1 to 3 eV too narrow (against the measured gaps in Chen and Kaltsoyannis, J. Phys. Chem. C 126, 11426, 2022; Lukens et al., Chemical Science, 2023; and Itoh et al., Journal of Luminescence, 2009).", "With spin–orbit coupling a gap in r²SCAN+U is usually too narrow, so it needn't be nearer the real one than the gap without.", "r²SCAN+U can choose the wrong magnetic order, or give one to a crystal that really has none."], "caution": "Some of these results are doubtful; see the notes after them.", "values": {"sites": {"Cs": {"Vzz_1e21_V_per_m2": -6.72, "asymmetry": 0.63, "isotope": "133Cs", "quadrupole_coupling_size_MHz": 0.557, "highest_NQR_line_MHz": 0.114}, "Li": {"Vzz_1e21_V_per_m2": 0.028, "asymmetry": 0.26, "isotope": "7Li", "quadrupole_coupling_size_MHz": 0.027, "highest_NQR_line_MHz": 0.014}, "U": {"Vzz_1e21_V_per_m2": null}, "Br1": {"Vzz_1e21_V_per_m2": -5.95, "asymmetry": 0.42, "Vzz_axis": "at 77° to its shortest bond (to Li)", "isotope": "79Br", "quadrupole_coupling_size_MHz": 44.4, "highest_NQR_line_MHz": 22.9}, "Br2": {"Vzz_1e21_V_per_m2": 9.29, "asymmetry": 0.59, "Vzz_axis": "at 35° to its shortest bond (to Li)", "isotope": "79Br", "quadrupole_coupling_size_MHz": 69.3, "highest_NQR_line_MHz": 36.6}, "Br3": {"Vzz_1e21_V_per_m2": -9.33, "asymmetry": 0.81, "Vzz_axis": "at 71° to its shortest bond (to Li)", "isotope": "79Br", "quadrupole_coupling_size_MHz": 69.6, "highest_NQR_line_MHz": 38.5}}}, "structure": {"cell": {"a": 14.165, "b": 13.883, "c": 8.674, "beta": 112.03}, "sites": [["Cs", "4e", 0, 0.0921, 0.25], ["Li", "8f", 0.196, 0.433, 0.1155], ["U", "4e", 0, 0.7116, 0.25], ["Br", "8f", 0.0761, 0.3031, 0.1073], ["Br", "8f", 0.126, 0.128, 0.708], ["Br", "8f", 0.1669, 0.4302, 0.7997]], "relaxed_in": "r²SCAN+U (U = 1 eV on uranium)", "starting_structure": "a calculated one from the Alexandria database"}, "ground_state": {"method": "r²SCAN+U", "program": "dft", "energy_above_hull_meV_per_atom": 67, "magnetic_order": "ferromagnetic", "kind_of_order_is_decided_in_this_method": false}, "notes_on_the_results": {"notes": ["In 10²¹ V/m², Vzz comes out as −16.0 (asymmetry 0.11) at U. That isn't given as a value, since the f shell may be partly filled, and this calculation can't be relied on for which of its orbitals are filled.", "By Löwdin's projections, Br1's p orbital along the axis of Vzz holds 1.88 electrons, and the two across it 1.80 each on average; Br2's p orbital along the axis of Vzz holds 1.78 electrons, and the two across it 1.86 each on average; Br3's p orbital along the axis of Vzz holds 1.91 electrons, and the two across it 1.83 each on average. These counts move charge from anions to cations, so they compare only between sites with like neighbours, and to about 0.03 electron. In our tests an imbalance of under 0.2 electron followed the gradient poorly.", "Where the asymmetry is near 1, Vzz's sign and axis say little.", "The remaining notes are on the crystal's structure and ground state.", "The magnetic order is undecided, since the lowest states are too close to rank with confidence.", "The electrons with a U may settle in several states, and this is the lowest that a search found in this cell."]}, "run_times": {"this_property": ["r²SCAN+U single point with electric field gradients (20 atoms, 60 k-points, spin-polarised): 54 s on 16 vCPUs (Intel Xeon).", "r²SCAN+U single point (20 atoms, 60 k-points, spin-polarised): 2.8 min on 16 vCPUs (Intel Xeon).", "Together these used 59 vCPU-minutes."]}}